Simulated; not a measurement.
{"formula": "TbN", "space_group": "Fm-3m", "property": "relaxed structure and ground state", "method": {"name": "HSEsol", "program": "our DFT code", "in_general": "The crystal is relaxed with density functional theory in our DFT code, a plane-wave PAW code, using HSEsol, a hybrid of PBEsol with a quarter of exact exchange at short range, with spin. DFT starts from a learned potential's guess (PET-MAD or PET-OMat) where that lies near the starting structure, and from the starting structure too where the guess goes far. A few collinear magnetic orders are tried wherever a moment survives, and the relaxation keeps the starting symmetry unless such an order lowers it. All this is at 0 K, for perfectly ordered crystals, without zero-point energy, spin–orbit coupling, a Hubbard U or long-range dispersion forces. Here r²SCAN relaxes each crystal first and searches its magnetic orders. HSEsol then relaxes it again on a coarser k-mesh, and its energy is corrected to the usual mesh by the change that r²SCAN shows between the two. In HSE06, where we tested it, that leaves an error of about 2 meV per atom in an insulator, and up to 20 in a metal. Where both functionals give a crystal no moments and a gap of over 0.15 eV, and r²SCAN shows that the coarser mesh displaces its structure, that is corrected in the same way.", "caveats": ["Holding 4f in the core can leave false steps in formation energy against La and Lu, which keep it in the valence. We haven't measured them in HSEsol. A frozen 4f shell overstates the lanthanides' contraction. In our r²SCAN tests against measured cells, insulators' volumes were typically 2% too large with Pr or Nd and 1 to 2% too small with Dy to Tm, against 0.5% too large with Y, La or Lu.", "HSEsol keeps HSE06's screening length, which HSE06's authors chose partly by its agreement with 13 solids' measured band gaps, and this crystal may have been among them.", "Our PAW files hold the 4f electrons of Tb in the core, as those of a trivalent ion, so its 4f moments and levels are left out unless a method treats that shell by name."]}, "notes": ["Tb is calculated as trivalent, with its 4f electrons held in the core, so their moment and levels are left out. Its PAW file is pslibrary's, regenerated by Quantum ESPRESSO 7.5's atomic code with an added f projector that was set by agreement with VASP.", "Holding 4f in the core can leave false steps in formation energy against La and Lu, which keep it in the valence. We haven't measured them in HSEsol. A frozen 4f shell overstates the lanthanides' contraction. In our r²SCAN tests against measured cells, insulators' volumes were typically 2% too large with Pr or Nd and 1 to 2% too small with Dy to Tm, against 0.5% too large with Y, La or Lu."], "values": {"volume_Å3_per_atom": 14.58, "density_g_per_cm3": 9.85, "formation_energy_eV_per_atom": -1.878, "band_gap_eV": 0.66, "least_direct_gap_eV": 1.0, "magnetic_order_without_4f_moments": "none"}, "structure": {"cell": {"a": 4.886}, "sites": [["Tb", "4a", 0, 0, 0], ["N", "4b", 0.5, 0.5, 0.5]], "relaxed_in": "HSEsol", "starting_structure": "a measured one from the Crystallography Open Database", "before_relaxation": {"space_group": "Fm-3m", "cell": {"a": 4.933}, "sites": [["Tb", "4a", 0, 0, 0], ["N", "4b", 0.5, 0.5, 0.5]]}}, "measured": ["Measured at an unlisted temperature: a = 4.933 Å (Wyckoff, Crystal Structures, volume 1, 1963; COD 9008735). The relaxed volume is 2.8% smaller."], "notes_on_the_results": {"notes": ["Relaxed TbN: space group Fm-3m, 2 atoms in the primitive cell, 14.58 Å³ per atom, 9.85 g/cm³", "Neighbours: Tb has 6 N at 2.44 Å and 12 Tb at 3.45 Å [TbN₆ octahedron]. N has 6 Tb at 2.44 Å.", "Formation energy: −1.878 eV per atom, from hcp Tb (space group P6_3/mmc, with weak ferromagnetic 5d moments in HSEsol) and N₂ molecules.", "Magnetism: no moments. Tb's 4f moment is left out, since its 4f electrons are held in the core.", "r²SCAN had relaxed the crystal to 14.94 Å³ per atom.", "Band gap (HSEsol): 0.66 eV, indirect, from Γ to X. The least direct gap is 1.00 eV, at X. On this structure r²SCAN's gap is 0.26 eV, and its least direct gap is 0.55 eV."]}, "run_times": {"this_calculation": ["Our DFT code, r²SCAN single point, 7 runs (2 atoms): from 3 s (14×14×14 k-mesh) to 8 s (12×12×12 k-mesh) on 4 vCPUs, summing to 35 s.", "Our DFT code, r²SCAN relaxation (2 atoms, 9×9×9 k-mesh, 5 steps): 6 s on 4 vCPUs (AMD EPYC).", "Our DFT code, HSEsol relaxation (2 atoms, 7×7×7 k-mesh, 5 steps): 31 s on 16 vCPUs (Intel Xeon).", "Our DFT code, r²SCAN single point with band energies, 2 runs (2 atoms, 9×9×9 k-mesh): 4 s (bands at 5 k-points) and 6 s (bands at 145 k-points) on 4 vCPUs (AMD EPYC).", "Our DFT code, HSEsol single point (2 atoms, 8×8×8 k-mesh): 3 s on 16 vCPUs (AMD EPYC).", "Our DFT code, HSEsol single point with band energies (2 atoms, 8×8×8 k-mesh, bands at 3 k-points): 27 s on 16 vCPUs (AMD EPYC).", "Together these used 20 vCPU-minutes."]}}